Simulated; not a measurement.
{"material": "amorphous Ga₀.₉Zn₀.₁O₁.₄₅ on Si", "family": "amorphous insulators on silicon, germanium and other cubic channels", "design": {"channel": "Si", "host": "Ga", "guest": "Zn", "share": 0.1, "nitrogen": 0}, "what": "one periodic stack of amorphous Ga₀.₉Zn₀.₁O₁.₄₅ and Si(001), with two interfaces", "formula": "Ga50Zn6O97Si88", "method": "A stack is periodic, with two abrupt interfaces on Si(001), and has no native oxide, interlayer, hydrogen or fixed charge. The insulator has just enough extra anions to take the electrons of the faces' cut bonds. The insulator was melted and quenched between the faces by the learned potential PET-MAD, with every mass set to 25 u, under restraints that keep the channel whole, its back bonds free of anions, the anions apart and the film unpolarised. Then r²SCAN relaxed it for up to about eight steps at one k-point, with the channel's inner planes held, and lined up the two sides by the potentials at their atoms. The insulator's edges are medians over 6 cells of the glass alone, which PET-MAD quenched and r²SCAN relaxed. They are from PBE0 with 1/ε∞ of exact exchange, in one snapshot of PET-MAD's zero-point and 300 K vibrations. The channel's edges are HSE06's at r²SCAN's lattice, with the valence edge raised as spin–orbit coupling raises r²SCAN's. The code is our DFT code, but for the channel's lattice and spin–orbit shift and the glass's ε∞, which are VASP's.", "check_against_measurements": {"summary": "This method failed its check, against internal photoemission from one group on 12 channels and photoemission from seven groups on silicon. Between channels, a change in the insulator's conduction edge over the channel's valence edge was 0.68 eV off (root mean square), where 0.5 was allowed and predicting no change gives 0.70. A change of insulator was 0.69 eV off for electrons, against 0.64, and 0.87 for holes, against 0.92. Without silica, both were about twice as far off as predicting no change. Against internal photoemission, the conduction edges of insulators other than silica lay 0.5 eV too low on silicon, on average, and 0.5 eV too high on germanium. Barriers for holes were 0.7 eV too high on average, and Al₂O₃'s and HfO₂'s on silicon 0.9 to 2.3 eV too high. Nine of the alloy channels weren't compared, SiGe among them. The channel's gap, which the barrier for electrons subtracts, is unchecked, as are the density, the permittivity and the bonds.", "properties": {}}, "caveats": ["The potential feels no long-range field, and it sets where the ions near the interface end up, and so the interface's dipole. Melting eight pairs again in r²SCAN moved their mean barriers by up to 0.7 eV, and the standard errors leave that out.", "A stack has a gap if r²SCAN gives it over 0.3 eV at its one k-point. The others are averaged in, and the mean is unsound if they are the majority.", "By our own rule, a cell is partly crystallised if its cations' strongest Bragg peak is over half a perfect crystal's. Glassy ones have 0.15 to 0.4 of it, and some lie between.", "The hybrid's gaps of these glasses can miss those of real films by about 2 eV either way. Silica's is 9.9 eV against a measured 8.9 (Afanas'ev and Stesmans, 2000)."], "this_stack": {"electron_barrier_ev": null, "hole_barrier_ev": null, "r2scan_gap_at_one_k_point_ev": 0.013}, "mean_of_all_stacks": {"electron_barrier_ev": null, "hole_barrier_ev": null, "percent_with_a_gap": 20.0}, "partly_crystallised": false, "strongest_bragg_peak_of_the_cations": 0.247, "mean_atom_of_the_channel_faces": {"bonds_to_insulator_anions": 2.062, "bonds_to_insulator_cations": 0.0, "bonds_along_the_face": 0.0, "share_with_under_four_bonds": 0.0}, "largest_force_left_ev_angstrom": 0.127, "quench_ps": 14.4, "structure_from_learned_potential": {"lattice_angstrom": [[10.88, 0.0, 0.0], [0.0, 10.88, 0.0], [0.0, 0.0, 32.475]], "sites_fractional": [["Si", 0.9676, 0.9631, 0.4175], ["Si", 0.2616, 0.2614, 0.4179], ["Si", 0.0196, 0.5324, 0.4176], ["Si", 0.2377, 0.7195, 0.4116], ["Si", 0.525, 0.0412, 0.424], ["Si", 0.7418, 0.2458, 0.4359], ["Si", 0.4642, 0.4691, 0.4169], ["Si", 0.7682, 0.7508, 0.4217], ["Si", 0.1161, 0.3725, 0.3787], ["Si", 0.381, 0.1284, 0.3766], ["Si", 0.1238, 0.8715, 0.3763], ["Si", 0.3709, 0.6086, 0.3711], ["Si", 0.6298, 0.3687, 0.3811], ["Si", 0.8619, 0.1232, 0.381], ["Si", 0.6221, 0.8747, 0.384], ["Si", 0.8758, 0.6275, 0.3743], ["Si", 0.9928, 0.2433, 0.3374], ["Si", 0.2514, 0.0003, 0.3361], ["Si", 0.0002, 0.7513, 0.3332], ["Si", 0.2405, 0.4889, 0.3328], ["Si", 0.505, 0.2535, 0.3352], ["Si", 0.7448, 0.9963, 0.3372], ["Si", 0.5003, 0.7506, 0.3372], ["Si", 0.7475, 0.4966, 0.3363], ["Si", 0.125, 0.125, 0.2931], ["Si", 0.375, 0.375, 0.2931], ["Si", 0.125, 0.625, 0.2931], ["Si", 0.375, 0.875, 0.2931], ["Si", 0.625, 0.125, 0.2931], ["Si", 0.875, 0.375, 0.2931], ["Si", 0.625, 0.625, 0.2931], ["Si", 0.875, 0.875, 0.2931], ["Si", 0.0, 0.0, 0.2513], ["Si", 0.25, 0.25, 0.2513], ["Si", 0.0, 0.5, 0.2513], ["Si", 0.25, 0.75, 0.2513], ["Si", 0.5, 0.0, 0.2513], ["Si", 0.75, 0.25, 0.2513], ["Si", 0.5, 0.5, 0.2513], ["Si", 0.75, 0.75, 0.2513], ["Si", 0.125, 0.375, 0.2094], ["Si", 0.375, 0.125, 0.2094], ["Si", 0.125, 0.875, 0.2094], ["Si", 0.375, 0.625, 0.2094], ["Si", 0.625, 0.375, 0.2094], ["Si", 0.875, 0.125, 0.2094], ["Si", 0.625, 0.875, 0.2094], ["Si", 0.875, 0.625, 0.2094], ["Si", 0.0, 0.25, 0.1675], ["Si", 0.25, 0.0, 0.1675], ["Si", 0.0, 0.75, 0.1675], ["Si", 0.25, 0.5, 0.1675], ["Si", 0.5, 0.25, 0.1675], ["Si", 0.75, 0.0, 0.1675], ["Si", 0.5, 0.75, 0.1675], ["Si", 0.75, 0.5, 0.1675], ["Si", 0.125, 0.125, 0.1256], ["Si", 0.375, 0.375, 0.1256], ["Si", 0.125, 0.625, 0.1256], ["Si", 0.375, 0.875, 0.1256], ["Si", 0.625, 0.125, 0.1256], ["Si", 0.875, 0.375, 0.1256], ["Si", 0.625, 0.625, 0.1256], ["Si", 0.875, 0.875, 0.1256], ["Si", 0.0082, 0.9958, 0.0827], ["Si", 0.2495, 0.2503, 0.0849], ["Si", 0.0016, 0.4999, 0.0834], ["Si", 0.2518, 0.7511, 0.081], ["Si", 0.5008, 0.9997, 0.0836], ["Si", 0.7522, 0.2497, 0.083], ["Si", 0.5009, 0.5002, 0.0831], ["Si", 0.751, 0.7512, 0.0839], ["Si", 0.129, 0.3759, 0.0422], ["Si", 0.3777, 0.1289, 0.0441], ["Si", 0.1389, 0.8814, 0.0361], ["Si", 0.3785, 0.6254, 0.039], ["Si", 0.6296, 0.3768, 0.0413], ["Si", 0.8849, 0.1273, 0.0429], ["Si", 0.6283, 0.8796, 0.0413], ["Si", 0.8804, 0.6287, 0.0425], ["Si", 0.0259, 0.2331, 1.0], ["Si", 0.249, 0.0404, 0.9934], ["Si", 0.9874, 0.7686, 0.9994], ["Si", 0.2778, 0.4698, 0.9997], ["Si", 0.4875, 0.2638, 0.0015], ["Si", 0.7812, 0.9835, 0.0027], ["Si", 0.5268, 0.735, 0.9992], ["Si", 0.7336, 0.527, 0.0016], ["O", 0.326, 0.9441, 0.748], ["Ga", 0.6102, 0.1252, 0.7836], ["Ga", 0.6134, 0.5692, 0.7328], ["O", 0.7614, 0.6059, 0.8668], ["Ga", 0.2816, 0.8385, 0.5688], ["Ga", 0.9248, 0.4561, 0.8464], ["Ga", 0.8923, 0.3823, 0.4924], ["O", 0.0108, 0.5872, 0.7279], ["O", 0.8755, 0.0584, 0.8656], ["O", 0.3676, 0.3599, 0.4326], ["Ga", 0.649, 0.15, 0.687], ["O", 0.8714, 0.4389, 0.5478], ["O", 0.1855, 0.1288, 0.7718], ["O", 0.0306, 0.0044, 0.4623], ["Zn", 0.6201, 0.9142, 0.926], ["Ga", 0.6521, 0.3944, 0.8069], ["O", 0.2655, 0.01, 0.5826], ["O", 0.048, 0.0729, 0.534], ["O", 0.4859, 0.9456, 0.6165], ["O", 0.3851, 0.3691, 0.9893], ["Ga", 0.1921, 0.6337, 0.6124], ["O", 0.8784, 0.8718, 0.9921], ["Ga", 0.2702, 0.3886, 0.5887], ["O", 0.3654, 0.4552, 0.6332], ["Ga", 0.8507, 0.2156, 0.8467], ["Ga", 0.8048, 0.845, 0.5757], ["Zn", 0.0674, 0.7245, 0.806], ["Ga", 0.4846, 0.9227, 0.8431], ["O", 0.7263, 0.001, 0.5647], ["O", 0.656, 0.2845, 0.5762], ["O", 0.7222, 0.3759, 0.4716], ["O", 0.4748, 0.5618, 0.9111], ["O", 0.7439, 0.5051, 0.6247], ["O", 0.6239, 0.6989, 0.7666], ["Ga", 0.0438, 0.8765, 0.6411], ["O", 0.456, 0.1837, 0.771], ["Zn", 0.5146, 0.68, 0.5588], ["O", 0.1308, 0.6281, 0.43], ["O", 0.3597, 0.2648, 0.7054], ["O", 0.9493, 0.4994, 0.4589], ["O", 0.3312, 0.5069, 0.7232], ["O", 0.3858, 0.7799, 0.683], ["Ga", 0.8985, 0.3994, 0.9292], ["O", 0.3426, 0.6848, 0.5871], ["Ga", 0.8771, 0.9839, 0.9192], ["O", 0.0882, 0.8638, 0.6975], ["O", 0.3209, 0.0288, 0.9502], ["O", 0.8596, 0.285, 0.681], ["Ga", 0.3632, 0.0573, 0.6261], ["O", 0.442, 0.8382, 0.5343], ["O", 0.0073, 0.7881, 0.8631], ["Ga", 0.6504, 0.5349, 0.4812], ["O", 0.6016, 0.9586, 0.7987], ["O", 0.968, 0.2755, 0.9568], ["Ga", 0.4022, 0.719, 0.9112], ["O", 0.384, 0.2611, 0.8888], ["O", 0.3199, 0.9376, 0.8382], ["Ga", 0.9885, 0.9581, 0.7385], ["Ga", 0.7592, 0.15, 0.5857], ["Ga", 0.9298, 0.156, 0.651], ["O", 0.2049, 0.8626, 0.5164], ["O", 0.0345, 0.0401, 0.6256], ["O", 0.0401, 0.9708, 0.9267], ["O", 0.7873, 0.4777, 0.9593], ["O", 0.2214, 0.5063, 0.9562], ["O", 0.1363, 0.1378, 0.9896], ["Ga", 0.9341, 0.9628, 0.8222], ["Zn", 0.3602, 0.1596, 0.4959], ["O", 0.3698, 0.3516, 0.5458], ["O", 0.551, 0.4275, 0.7607], ["Ga", 0.0139, 0.3594, 0.5701], ["O", 0.7585, 0.0711, 0.6499], ["O", 0.4901, 0.7983, 0.9539], ["Ga", 0.8836, 0.1985, 0.7371], ["O", 0.6059, 0.3053, 0.6693], ["Zn", 0.5491, 0.9649, 0.5587], ["Ga", 0.1065, 0.2645, 0.7895], ["Ga", 0.1231, 0.1032, 0.5826], ["O", 0.8719, 0.8565, 0.4341], ["Ga", 0.2581, 0.8785, 0.7008], ["Ga", 0.3796, 0.5956, 0.6755], ["Ga", 0.3743, 0.1008, 0.7259], ["O", 0.696, 0.2303, 0.8188], ["O", 0.4285, 0.0085, 0.4627], ["O", 0.9023, 0.231, 0.598], ["Ga", 0.046, 0.1693, 0.4853], ["O", 0.8792, 0.8386, 0.6321], ["O", 0.7762, 0.851, 0.905], ["Ga", 0.4297, 0.1309, 0.9201], ["O", 0.5487, 0.5745, 0.6793], ["Ga", 0.2344, 0.9837, 0.7945], ["Ga", 0.3557, 0.8699, 0.4861], ["Ga", 0.7202, 0.4506, 0.5717], ["Ga", 0.0395, 0.911, 0.5138], ["O", 0.1376, 0.7942, 0.6038], ["Ga", 0.16, 0.5583, 0.9088], ["O", 0.4209, 0.2133, 0.618], ["O", 0.0319, 0.7156, 0.9551], ["O", 0.5104, 0.7614, 0.8668], ["O", 0.7661, 0.4998, 0.7173], ["O", 0.4793, 0.117, 0.5354], ["Ga", 0.091, 0.8197, 0.9137], ["O", 0.3346, 0.7659, 0.4455], ["O", 0.7241, 0.6751, 0.4618], ["Zn", 0.6623, 0.6617, 0.638], ["O", 0.2182, 0.6573, 0.7787], ["O", 0.8292, 0.8292, 0.8131], ["O", 0.9869, 0.3251, 0.7517], ["O", 0.967, 0.0882, 0.7026], ["O", 0.8098, 0.458, 0.8], ["Ga", 0.2065, 0.5199, 0.813], ["O", 0.072, 0.8998, 0.7883], ["O", 0.826, 0.8901, 0.7294], ["O", 0.5323, 0.1915, 0.9612], ["Ga", 0.5961, 0.6054, 0.8705], ["O", 0.7145, 0.1646, 0.7387], ["O", 0.1331, 0.495, 0.5861], ["Ga", 0.4381, 0.3275, 0.6605], ["O", 0.2643, 0.5011, 0.8659], ["O", 0.8788, 0.2242, 0.4643], ["O", 0.0346, 0.5467, 0.815], ["O", 0.9254, 0.8218, 0.539], ["O", 0.8216, 0.3505, 0.8805], ["O", 0.6295, 0.1403, 0.4432], ["O", 0.5254, 0.0381, 0.6977], ["O", 0.246, 0.3728, 0.7879], ["O", 0.0032, 0.2904, 0.8341], ["Ga", 0.5107, 0.886, 0.6689], ["O", 0.2144, 0.1949, 0.4624], ["Ga", 0.7481, 0.4069, 0.6705], ["Ga", 0.4127, 0.4194, 0.8829], ["O", 0.0038, 0.503, 0.8984], ["Ga", 0.3896, 0.3594, 0.7536], ["O", 0.0423, 0.3162, 0.5147], ["O", 0.5008, 0.5396, 0.4583], ["O", 0.5232, 0.0148, 0.89], ["O", 0.6659, 0.7519, 0.5856], ["O", 0.2874, 0.0323, 0.6753], ["Ga", 0.175, 0.5834, 0.7263], ["Ga", 0.7099, 0.8374, 0.7719], ["O", 0.6167, 0.5387, 0.538], ["O", 0.2328, 0.7228, 0.9058], ["O", 0.1464, 0.2657, 0.5953], ["O", 0.9171, 0.08, 0.7813], ["Ga", 0.7856, 0.9069, 0.6738], ["O", 0.2076, 0.629, 0.6692], ["O", 0.6319, 0.6322, 0.9894], ["Ga", 0.4905, 0.255, 0.5659], ["Ga", 0.9079, 0.4811, 0.7525], ["Ga", 0.838, 0.7509, 0.8657], ["O", 0.5438, 0.461, 0.8445], ["O", 0.7487, 0.0311, 0.9555], ["O", 0.6542, 0.8054, 0.6749]]}, "structure_after_r2scan": {"lattice_angstrom": [[10.88, 0.0, 0.0], [0.0, 10.88, 0.0], [0.0, 0.0, 32.475]], "sites_fractional": [["Si", 0.9672, 0.9623, 0.4173], ["Si", 0.2608, 0.2616, 0.4175], ["Si", 0.018, 0.5315, 0.4176], ["Si", 0.2362, 0.7178, 0.4119], ["Si", 0.525, 0.0402, 0.4234], ["Si", 0.7409, 0.2455, 0.4354], ["Si", 0.4623, 0.4698, 0.417], ["Si", 0.7672, 0.7515, 0.4213], ["Si", 0.1147, 0.3717, 0.3791], ["Si", 0.3803, 0.1277, 0.3769], ["Si", 0.1237, 0.8717, 0.3764], ["Si", 0.3708, 0.6094, 0.3708], ["Si", 0.6287, 0.3702, 0.3809], ["Si", 0.8632, 0.1229, 0.3804], ["Si", 0.6211, 0.8743, 0.3841], ["Si", 0.8747, 0.6271, 0.3745], ["Si", 0.993, 0.2435, 0.337], ["Si", 0.2511, 0.0002, 0.3361], ["Si", 0.9995, 0.7507, 0.3336], ["Si", 0.2403, 0.4883, 0.3332], ["Si", 0.5042, 0.2531, 0.3354], ["Si", 0.744, 0.9958, 0.3373], ["Si", 0.5004, 0.7507, 0.337], ["Si", 0.7475, 0.4967, 0.3362], ["Si", 0.125, 0.125, 0.2931], ["Si", 0.375, 0.375, 0.2931], ["Si", 0.125, 0.625, 0.2931], ["Si", 0.375, 0.875, 0.2931], ["Si", 0.625, 0.125, 0.2931], ["Si", 0.875, 0.375, 0.2931], ["Si", 0.625, 0.625, 0.2931], ["Si", 0.875, 0.875, 0.2931], ["Si", 0.0, 0.0, 0.2513], ["Si", 0.25, 0.25, 0.2513], ["Si", 0.0, 0.5, 0.2513], ["Si", 0.25, 0.75, 0.2513], ["Si", 0.5, 0.0, 0.2513], ["Si", 0.75, 0.25, 0.2513], ["Si", 0.5, 0.5, 0.2513], ["Si", 0.75, 0.75, 0.2513], ["Si", 0.125, 0.375, 0.2094], ["Si", 0.375, 0.125, 0.2094], ["Si", 0.125, 0.875, 0.2094], ["Si", 0.375, 0.625, 0.2094], ["Si", 0.625, 0.375, 0.2094], ["Si", 0.875, 0.125, 0.2094], ["Si", 0.625, 0.875, 0.2094], ["Si", 0.875, 0.625, 0.2094], ["Si", 0.0, 0.25, 0.1675], ["Si", 0.25, 0.0, 0.1675], ["Si", 0.0, 0.75, 0.1675], ["Si", 0.25, 0.5, 0.1675], ["Si", 0.5, 0.25, 0.1675], ["Si", 0.75, 0.0, 0.1675], ["Si", 0.5, 0.75, 0.1675], ["Si", 0.75, 0.5, 0.1675], ["Si", 0.125, 0.125, 0.1256], ["Si", 0.375, 0.375, 0.1256], ["Si", 0.125, 0.625, 0.1256], ["Si", 0.375, 0.875, 0.1256], ["Si", 0.625, 0.125, 0.1256], ["Si", 0.875, 0.375, 0.1256], ["Si", 0.625, 0.625, 0.1256], ["Si", 0.875, 0.875, 0.1256], ["Si", 0.0074, 0.9966, 0.0827], ["Si", 0.2482, 0.2512, 0.0851], ["Si", 0.0001, 0.5012, 0.0835], ["Si", 0.2501, 0.7524, 0.0813], ["Si", 0.4988, 0.0014, 0.084], ["Si", 0.7509, 0.251, 0.0834], ["Si", 0.5004, 0.5004, 0.0833], ["Si", 0.7511, 0.7513, 0.0838], ["Si", 0.1272, 0.3779, 0.0424], ["Si", 0.3764, 0.1301, 0.0442], ["Si", 0.1371, 0.8821, 0.0357], ["Si", 0.3772, 0.627, 0.0399], ["Si", 0.6286, 0.3777, 0.0412], ["Si", 0.8833, 0.129, 0.0433], ["Si", 0.6262, 0.8811, 0.042], ["Si", 0.8794, 0.6289, 0.0417], ["Si", 0.0245, 0.2341, 0.0009], ["Si", 0.2465, 0.0412, 0.9948], ["Si", 0.9855, 0.7702, 0.9994], ["Si", 0.2776, 0.4725, 0.001], ["Si", 0.4848, 0.2662, 0.0023], ["Si", 0.7799, 0.984, 0.0041], ["Si", 0.5249, 0.7364, 0.0007], ["Si", 0.7301, 0.5287, 0.002], ["O", 0.3178, 0.9521, 0.7477], ["Ga", 0.6056, 0.1314, 0.7847], ["Ga", 0.6073, 0.5751, 0.7335], ["O", 0.7566, 0.6125, 0.868], ["Ga", 0.2761, 0.8397, 0.5688], ["Ga", 0.9197, 0.4637, 0.8487], ["Ga", 0.8894, 0.3826, 0.4922], ["O", 0.0061, 0.5934, 0.7316], ["O", 0.8718, 0.0654, 0.8663], ["O", 0.3662, 0.3605, 0.4324], ["Ga", 0.6463, 0.1527, 0.6877], ["O", 0.8673, 0.439, 0.5478], ["O", 0.1805, 0.1371, 0.7742], ["O", 0.0281, 0.0049, 0.4624], ["Zn", 0.6133, 0.9222, 0.9288], ["Ga", 0.6469, 0.4027, 0.8089], ["O", 0.26, 0.0101, 0.5837], ["O", 0.0457, 0.0735, 0.5342], ["O", 0.4858, 0.9553, 0.6171], ["O", 0.3834, 0.3718, 0.989], ["Ga", 0.1854, 0.6372, 0.6135], ["O", 0.8764, 0.8734, 0.9914], ["Ga", 0.2655, 0.3947, 0.5896], ["O", 0.3586, 0.4606, 0.635], ["Ga", 0.8454, 0.2219, 0.848], ["Ga", 0.7984, 0.8474, 0.5753], ["Zn", 0.0641, 0.7319, 0.8072], ["Ga", 0.4799, 0.9262, 0.8447], ["O", 0.7219, 0.004, 0.5651], ["O", 0.6519, 0.2869, 0.576], ["O", 0.7194, 0.3759, 0.4714], ["O", 0.4682, 0.5682, 0.9131], ["O", 0.7362, 0.5067, 0.6248], ["O", 0.6195, 0.7059, 0.7666], ["Ga", 0.0372, 0.8798, 0.6408], ["O", 0.4518, 0.1899, 0.7716], ["Zn", 0.5095, 0.6804, 0.5583], ["O", 0.1295, 0.6268, 0.4301], ["O", 0.3545, 0.2715, 0.7065], ["O", 0.9476, 0.4996, 0.4591], ["O", 0.326, 0.5136, 0.7246], ["O", 0.378, 0.7865, 0.6818], ["Ga", 0.8939, 0.401, 0.9311], ["O", 0.3368, 0.687, 0.5878], ["Ga", 0.8706, 0.9904, 0.9203], ["O", 0.0823, 0.8694, 0.6973], ["O", 0.3156, 0.0291, 0.9506], ["O", 0.8527, 0.2884, 0.682], ["Ga", 0.3598, 0.0632, 0.6256], ["O", 0.4378, 0.8402, 0.5349], ["O", 0.9998, 0.8033, 0.8627], ["Ga", 0.649, 0.5356, 0.4805], ["O", 0.5954, 0.9648, 0.7995], ["O", 0.9649, 0.2766, 0.9577], ["Ga", 0.396, 0.7254, 0.9129], ["O", 0.3791, 0.2663, 0.8907], ["O", 0.3158, 0.9407, 0.8379], ["Ga", 0.9819, 0.9622, 0.739], ["Ga", 0.7549, 0.1526, 0.5871], ["Ga", 0.9263, 0.1602, 0.6524], ["O", 0.2011, 0.8641, 0.5163], ["O", 0.0306, 0.0441, 0.6264], ["O", 0.0339, 0.9791, 0.9267], ["O", 0.7781, 0.4796, 0.9586], ["O", 0.2219, 0.5144, 0.9575], ["O", 0.1349, 0.1395, 0.9899], ["Ga", 0.9309, 0.966, 0.824], ["Zn", 0.3565, 0.1539, 0.4943], ["O", 0.3702, 0.3672, 0.5476], ["O", 0.5447, 0.4355, 0.7629], ["Ga", 0.0099, 0.3608, 0.5702], ["O", 0.7562, 0.0738, 0.6507], ["O", 0.4864, 0.8016, 0.9552], ["Ga", 0.8791, 0.202, 0.7388], ["O", 0.6002, 0.3081, 0.6706], ["Zn", 0.5446, 0.9698, 0.5583], ["Ga", 0.1007, 0.2729, 0.7906], ["Ga", 0.1187, 0.1054, 0.5829], ["O", 0.871, 0.8572, 0.4339], ["Ga", 0.2517, 0.8871, 0.7002], ["Ga", 0.3725, 0.6003, 0.6763], ["Ga", 0.3718, 0.1071, 0.7262], ["O", 0.6912, 0.2376, 0.8195], ["O", 0.4297, 0.0054, 0.4628], ["O", 0.8993, 0.2341, 0.5988], ["Ga", 0.0422, 0.1698, 0.4853], ["O", 0.8732, 0.841, 0.6314], ["O", 0.7678, 0.8604, 0.9046], ["Ga", 0.4232, 0.1346, 0.9219], ["O", 0.5416, 0.5787, 0.6802], ["Ga", 0.2289, 0.9898, 0.7949], ["Ga", 0.3524, 0.8687, 0.4862], ["Ga", 0.7161, 0.4528, 0.5715], ["Ga", 0.0353, 0.9125, 0.5136], ["O", 0.131, 0.7962, 0.6038], ["Ga", 0.1526, 0.5671, 0.9117], ["O", 0.4148, 0.2202, 0.618], ["O", 0.0283, 0.7202, 0.9539], ["O", 0.5043, 0.7654, 0.8679], ["O", 0.7597, 0.5051, 0.7176], ["O", 0.4691, 0.122, 0.5363], ["Ga", 0.087, 0.8292, 0.9141], ["O", 0.332, 0.7628, 0.4463], ["O", 0.7223, 0.6763, 0.4615], ["Zn", 0.6555, 0.6637, 0.6379], ["O", 0.2141, 0.6621, 0.7806], ["O", 0.8229, 0.835, 0.8132], ["O", 0.9802, 0.3314, 0.7525], ["O", 0.9674, 0.0965, 0.7042], ["O", 0.8047, 0.4666, 0.8013], ["Ga", 0.203, 0.5269, 0.8158], ["O", 0.068, 0.9055, 0.7885], ["O", 0.8205, 0.8943, 0.7293], ["O", 0.5292, 0.1938, 0.9617], ["Ga", 0.5913, 0.6103, 0.8735], ["O", 0.7101, 0.1669, 0.7396], ["O", 0.1261, 0.4977, 0.5876], ["Ga", 0.4333, 0.3318, 0.6612], ["O", 0.2587, 0.5061, 0.8685], ["O", 0.8758, 0.2231, 0.4648], ["O", 0.032, 0.5566, 0.8191], ["O", 0.9203, 0.8252, 0.539], ["O", 0.8173, 0.3556, 0.8818], ["O", 0.6284, 0.1394, 0.4431], ["O", 0.522, 0.0415, 0.6988], ["O", 0.2396, 0.3817, 0.7887], ["O", 0.996, 0.2982, 0.8345], ["Ga", 0.5058, 0.891, 0.6691], ["O", 0.2118, 0.1948, 0.462], ["Ga", 0.7417, 0.4103, 0.671], ["Ga", 0.4066, 0.4248, 0.8859], ["O", 0.999, 0.5057, 0.9008], ["Ga", 0.3839, 0.3666, 0.7547], ["O", 0.0385, 0.316, 0.5151], ["O", 0.4986, 0.5405, 0.4584], ["O", 0.5167, 0.0191, 0.891], ["O", 0.6598, 0.7535, 0.5854], ["O", 0.285, 0.0402, 0.6751], ["Ga", 0.1701, 0.5896, 0.7284], ["Ga", 0.7038, 0.8451, 0.7724], ["O", 0.6147, 0.5413, 0.5374], ["O", 0.2272, 0.7308, 0.9057], ["O", 0.1455, 0.268, 0.5943], ["O", 0.9113, 0.0812, 0.782], ["Ga", 0.7806, 0.9073, 0.6736], ["O", 0.1999, 0.6318, 0.6705], ["O", 0.6291, 0.6345, 0.9892], ["Ga", 0.4855, 0.2621, 0.5657], ["Ga", 0.8992, 0.4859, 0.7531], ["Ga", 0.8305, 0.7589, 0.8662], ["O", 0.5405, 0.4656, 0.8475], ["O", 0.7441, 0.0351, 0.9571], ["O", 0.648, 0.8079, 0.6745]]}, "definitions": "The barrier for holes is the channel's valence edge less the insulator's, and that for electrons is the insulator's conduction edge less the channel's. By our own rule, the glass's valence edge passes over one filled level for every 20 anions, which in oxides usually puts it 0.2 to 0.7 eV under the highest, and with nitrogen can put it further. Its conduction edge passes over up to as many empty levels that are spread over fewer than ten atoms.", "notes_on_the_results": {"why_null": "Most of this design's stacks have no gap, so charge can cross their interfaces and pin the line-up. The mean barriers are left null, as are those of each stack with no gap."}, "run_times": ["r²SCAN and HSE06 on the channel's crystal in our DFT code (8 atoms): 26 s on 16 vCPUs (Intel Xeon).", "melt, quench and vibrations of the glass with PET-MAD, 6 runs (125 atoms): 3,439 to 6,053 s each on 4 vCPUs (AMD EPYC).", "r²SCAN relaxation of the glass in our DFT code, 6 runs (125 atoms): 181 to 2,548 s each on 16 vCPUs (AMD EPYC, Intel Xeon).", "levels of the glass in our DFT code, once with HSE06 and twice with dielectric-dependent PBE0, 6 runs (125 atoms): 420 to 865 s each on 16 vCPUs (AMD EPYC, Intel Xeon).", "melt and quench of the insulator on the channel with PET-MAD, 10 runs (241 atoms): 1,138 to 1,603 s each on 16 vCPUs (AMD EPYC).", "r²SCAN relaxation of the stack in our DFT code, 10 runs (241 atoms): 120 to 418 s each on 16 vCPUs (AMD EPYC, Intel Xeon)."]}